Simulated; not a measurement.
{"formula": "V6IrAl", "space_group": "Pm-3", "property": "Mössbauer parameters", "of": {"nucleus": "193Ir"}, "method": {"name": "r²SCAN", "program": "dft", "known_error": "In our tests its isomer shifts missed 7 measured ones by 0.12 mm/s on average, of a range of 2.5, but none was in an alloy."}, "notes": ["The parameters are for atoms at rest. They are calculated with harder PAW data than usual. Velocities are for the γ ray of 73 keV.", "The isomer shift is against Ir metal, from the density at the nucleus by a straight line that is fitted to the measured shifts of 7 sites. So few sites make the known error itself unsure, and five of them are complex ions, which we calculated in salts of our own choice.", "The values leave out spin–orbit coupling."], "structure": {"cell": {"a": 4.76}, "sites": [["V", "6f", 0.2476, 0, 0.5], ["Ir", "1a", 0, 0, 0], ["Al", "1b", 0.5, 0.5, 0.5]], "relaxed_in": "r²SCAN", "starting_structure": "a calculated one from the Open Quantum Materials Database"}, "values": {"sites": {"Ir": {"isomer_shift_mm_per_s": 2.46, "quadrupole_splitting_mm_per_s": 0}}}, "ground_state": {"method": "r²SCAN", "program": "dft", "energy_above_hull_meV_per_atom": 30, "magnetic_order": "none"}, "notes_on_the_results": {"notes": ["By Löwdin's projections, Ir's d orbitals hold 7.87 electrons. These counts move charge from anions to cations, so they compare only between sites with like neighbours, and to about 0.03 electron."]}, "run_times": {"this_property": ["r²SCAN single point with electric field gradients (8 atoms, 3,456 k-points, 800 eV cutoff): 18 s on 16 vCPUs (AMD EPYC).", "r²SCAN single point with electric field gradients (8 atoms, 2,000 k-points, 800 eV cutoff): 37 s on 4 vCPUs (AMD EPYC).", "r²SCAN single point (8 atoms, 864 k-points): 15 s on 4 vCPUs (AMD EPYC).", "Together these used 8.3 vCPU-minutes."]}}